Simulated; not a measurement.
{"formula": "Ag2MnSbSe4", "space_group": "Pmn2_1", "property": "plasma frequency and Fermi velocity", "method": {"name": "r²SCAN+rVV10", "program": "The DFT code and BoltzTraP2 26.3.1", "known_error": "In our tests on 28 metals, its plasma frequencies missed the measured ones by 13% in the median and were mostly too high, most of all in the magnets Fe and FeSn, at 1.7 and 2.6 times the measured."}, "notes": ["BoltzTraP2 interpolated the bands from 225 irreducible k-points. The sums over the Fermi surface are at 300 K, without spin–orbit coupling. The plasma frequency is Drude's, unscreened. All electrons are taken to have one mean free path λ, which isn't calculated. Correlations that make electrons heavier are left out.", "These are the figures of the magnetic order that is given, and can change much with that order.", "The remaining notes are on the crystal's structure and ground state.", "r²SCAN+rVV10 can give a metal moments that are too large, or that the real one lacks, and can choose the wrong order."], "caution": "Some of these results are doubtful; see the notes after them.", "structure": {"cell": {"a": 8.571, "b": 7.302, "c": 6.894}, "sites": [["Ag", "4b", 0.2493, 0.1861, 0], ["Mn", "2a", 0, 0.332, 0.5081], ["Sb", "2a", 0, 0.6841, 0.0139], ["Se", "2a", 0, 0.3496, 0.1436], ["Se", "2a", 0, 0.6512, 0.6351], ["Se", "4b", 0.2289, 0.1574, 0.6227]], "relaxed_in": "r²SCAN+rVV10", "starting_structure": "a calculated one from the Alexandria database"}, "values": {"plasma_frequency_eV": 0.74, "rms_fermi_velocity_1e5_m_per_s": 1.91, "resistivity_times_mean_free_path_1e-16_ohm_m2": 190, "lowest_plasma_frequency_eV": 0.39, "highest_plasma_frequency_eV": 1.14, "resistivity_times_mean_free_path_along_best_axis_1e-16_ohm_m2": 88.5, "resistivity_times_mean_free_path_along_worst_axis_1e-16_ohm_m2": 536, "spin_polarisation_of_current_percent": 20}, "ground_state": {"method": "r²SCAN+rVV10", "program": "dft", "energy_above_hull_meV_per_atom": 106, "magnetic_order": "ferromagnetic"}, "notes_on_the_results": {"notes": ["The plasma frequency is 1.14 eV along a, 0.45 along b and 0.39 along c, with a root mean square of 0.74.", "The resistivity times λ is 88.5 × 10⁻¹⁶ Ω m² along a, 386 along b and 536 along c, with a harmonic mean of 190.", "The mean plasma frequency is 0.57 eV for the majority spin and 0.47 eV for the minority spin, which add in squares. In these sums the two spins have 0.08 and 0.07 states per eV and atom, with root-mean-square velocities of 2.02 and 1.77 × 10⁵ m/s. With one relaxation time, the current's spin polarisation is 20%, in favour of the majority spin.", "In this method it has few carriers, whose number rests on a slight overlap of the bands, so these figures are only rough.", "The remaining notes are on the crystal's structure and ground state.", "The ground state's bands, in r²SCAN+rVV10, touch or overlap only slightly, and that functional can close a real gap."]}, "run_times": {"this_property": ["r²SCAN+rVV10 single point with band energies, 5 runs (16 atoms, 216 k-points, spin-polarised): from 75 s (bands at 39 k-points) to 3.8 min (bands at 320 k-points) on 16 vCPUs (AMD EPYC), summing to 11 min.", "BoltzTraP2, band interpolation and Boltzmann transport, 3 runs (16 atoms, 8 bands): from 2 s (96 irreducible k-points) to 3 s (225 irreducible k-points) on 4 vCPUs (AMD EPYC), summing to 8 s.", "Together these used 3.0 vCPU-hours."]}}